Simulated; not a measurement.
{"formula": "CsPu(PO4)2", "space_group": "P-3", "property": "orbital make-up of the electronic states", "method": {"name": "r²SCAN+U (U = 1 eV on Pu), with Löwdin's projections of the states", "program": "dft", "known_error": "We haven't tested it with a U on an f shell, and without a U another choice of orbitals often changes a share by 10 to 60% of itself, and typically moves a centre by 0.1 eV, or by 0.3 for an early metal's d and 0.7 for a metal's p."}, "notes": ["The DFT code projects the states on free atoms' orbitals, made orthogonal by Löwdin's method, and our own script averages over energy, so counts and shares are approximate.", "A shell's centre is the mean energy of the middle 80% of its filled states, over all its element's atoms, and its marks are the means around their 10% and 90% points. Its count includes its share of the bonds, so a formally empty shell has one too.", "What a shell has below the lowest energy that is counted, as in the 2s bands of N, O and F, is left out, so its count can be short.", "Energies are from the valence-band top, and states are counted down to −12 eV, or −17 for Cs 5p. A shell may have gaps between its marks, so its centre is a mean and needn't be a level. Weight in a distant band can pull a mark far out, and the centre too.", "The U lowers the filled states of the shell that it acts on and raises the empty ones, so these figures depend on its size.", "In reality the 5f states of Pu are much changed by spin–orbit coupling and by correlation, which are left out, so their figures are only a rough guide.", "The shares of the highest filled and the lowest empty state are means over any states that are degenerate with them. Those within 0.3 eV can differ, since a flatter band nearby can outweigh that state.", "The rest of the states lies in shells that aren't named, such as most elements' outer s, or in no orbital, as between the atoms. Most metals' empty p shells aren't projected on, so their neighbours' counts and shares take in part of that weight.", "The empty d shell of Cs isn't projected on, so the other atoms' shares take in part of that weight.", "The d shell of Pu is wide enough to take in part of the neighbours' states, so its weight in the filled states can be too high.", "These states are calculated without spin–orbit coupling, which would split Cs 5p.", "The remaining notes are on the crystal's structure and ground state.", "r²SCAN+U can choose the wrong magnetic order, or give one to a crystal that really has none."], "caution": "The crystal's structure or ground state is in some doubt; see the notes after the results.", "structure": {"cell": {"a": 5.116, "c": 9.22}, "sites": [["Cs", "1a", 0, 0, 0], ["Pu", "1b", 0, 0, 0.5], ["P", "2d", "1/3", "2/3", 0.2954], ["O", "2d", "1/3", "2/3", 0.1346], ["O", "6g", 0.0742, 0.3652, 0.3599]], "relaxed_in": "r²SCAN+U (U = 1 eV on Pu)", "starting_structure": "a calculated one from the Alexandria database"}, "values": {"filled_shells": {"Cs 5p": {"electrons_per_atom": 6.0, "centre_eV": -5.37, "lower_mark_eV": -5.6, "upper_mark_eV": -4.5}, "Pu 6d": {"electrons_per_atom": 1.5, "centre_eV": -4.28, "lower_mark_eV": -7.5, "upper_mark_eV": -1.8}, "Pu 5f": {"electrons_per_atom": 4.6, "centre_eV": -2.18, "lower_mark_eV": -4.3, "upper_mark_eV": -0.8}, "P 3p": {"electrons_per_atom": 1.0, "centre_eV": -4.84, "lower_mark_eV": -6.5, "upper_mark_eV": -1.9}, "O 2p": {"electrons_per_atom": 4.9, "centre_eV": -2.7, "lower_mark_eV": -6.1, "upper_mark_eV": -0.5}}, "shares_within_0.3_eV_of_the_valence_band_top_percent": {"O 2p": 90, "Pu 5f": 7, "P 3p": 1, "the rest": 3}, "shares_within_0.3_eV_of_the_conduction_band_bottom_percent": {"Pu 5f": 81, "O 2p": 16, "the rest": 3}, "shares_of_the_highest_filled_state_percent": {"O 2p": 90, "Pu 5f": 7, "P 3p": 1, "the rest": 3}, "shares_of_the_lowest_empty_state_percent": {"Pu 5f": 81, "O 2p": 14, "P 3p": 1, "the rest": 5}, "other_spins_edge_below_the_valence_band_top_eV": 0.21, "other_spins_edge_above_the_conduction_band_bottom_eV": 0.56, "top_and_bottom_have_opposite_spins": false}, "ground_state": {"method": "r²SCAN+U", "program": "dft", "energy_above_hull_meV_per_atom": 45, "magnetic_order": "ferromagnetic", "kind_of_order_is_decided_in_this_method": false}, "notes_on_the_results": {"notes": ["The highest energy at which Cs 5p holds most of the states is −5.24 eV, with no empty range between that and the next filled states.", "The remaining notes are on the crystal's structure and ground state.", "The ground state's moments on plutonium are the spins alone, without the orbital moments that spin–orbit coupling brings. The real moments on plutonium, and their order, may be quite different, or they may vanish.", "The magnetic order is undecided, since the lowest states are too close to rank with confidence.", "The gap depends on the order: in r²SCAN+U and on the same k-points, another state, with opposed spins and no net moment, has a gap that is 0.06 eV wider.", "The electrons with a U may settle in several states, and this is the lowest that a search found in this cell."]}, "run_times": {"this_property": ["r²SCAN+U single point with density of states (12 atoms, 108 k-points, 1,014-point k-mesh for the density of states, spin-polarised): 22 s on 16 vCPUs (AMD EPYC)."]}}